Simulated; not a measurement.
{"material": "amorphous Sn₅₄Al₂₄Zn₂₂ oxide", "nominal_atomic_percent": {"Al": 9.02, "O": 62.41, "Sn": 20.3, "Zn": 8.27}, "how_its_cells_were_made": "The learned potential PET-MAD-S 1.6 cooled 6 melts of about 99 atoms (starting temperature 3500 to 4000 K) at 77 to 88 K/ps, with its pressure corrected to DFT's, to 45% of their starting temperature, and then to 300 K in a few ps. VASP, in r²SCAN+rVV10 without spin, then relaxed each glass's atoms and volume at 0 K. Springs kept the hot anions from pairing. So fast a quench leaves more disorder than a real glass has, and the composition may really crystallise or unmix.", "cell": "Number 3 of 6. One cell's values scatter about the glass's.", "atoms_in_the_cell": {"Al": 8, "O": 60, "Sn": 20, "Zn": 8}, "structure": {"method": "A learned potential's quench, last relaxed in r²SCAN+rVV10 by our DFT code.", "cubic_cell_side_angstrom": 10.474, "positions_angstrom": {"Al": [[2.51, 3.95, 3.11], [0.64, 2.69, 5.13], [2.47, 2.73, 8.32], [0.84, 1.37, 2.33], [9.54, 4.96, 5.71], [4.32, 0.22, 7.48], [2.44, 5.4, 7.58], [3.41, 2.26, 0.81]], "O": [[5.98, 5.71, 3.91], [2.66, 9.54, 5.83], [9.07, 6.0, 2.93], [3.7, 6.37, 0.73], [4.18, 4.83, 7.34], [7.07, 0.4, 2.32], [1.67, 4.43, 9.01], [7.09, 8.41, 4.2], [8.93, 6.8, 5.38], [9.49, 10.45, 9.01], [8.77, 3.6, 1.9], [5.56, 0.33, 8.77], [1.34, 1.44, 8.74], [9.33, 7.63, 9.29], [3.35, 9.49, 8.48], [0.62, 1.1, 6.09], [5.41, 10.32, 6.12], [6.74, 6.12, 1.46], [9.52, 2.91, 9.25], [3.39, 4.93, 4.36], [8.12, 1.12, 7.06], [0.1, 5.5, 0.45], [1.93, 3.68, 6.75], [7.26, 1.41, 10.09], [5.48, 4.21, 9.97], [9.31, 9.77, 4.38], [10.31, 1.91, 3.73], [8.01, 4.31, 4.93], [4.65, 9.17, 0.88], [2.01, 6.53, 6.25], [4.39, 0.07, 3.43], [2.6, 6.85, 8.74], [7.95, 5.36, 9.53], [8.9, 8.22, 1.52], [3.38, 8.06, 3.42], [7.19, 6.13, 7.06], [7.69, 8.89, 7.09], [4.89, 1.49, 1.34], [10.03, 5.66, 7.36], [2.3, 0.92, 1.15], [1.47, 10.36, 3.23], [3.62, 3.75, 1.74], [7.4, 1.37, 4.53], [0.27, 8.81, 6.86], [0.64, 7.9, 4.05], [0.32, 4.48, 4.5], [2.39, 2.61, 4.33], [7.28, 9.16, 10.2], [1.73, 5.58, 2.58], [1.25, 3.12, 1.96], [9.63, 3.16, 6.41], [6.13, 3.49, 2.33], [3.66, 1.84, 7.15], [5.73, 7.07, 9.38], [3.62, 2.42, 9.61], [2.13, 8.81, 0.39], [4.77, 7.53, 5.88], [6.52, 3.37, 7.65], [5.42, 2.78, 4.98], [9.92, 0.78, 1.34]], "Sn": [[5.74, 1.67, 3.26], [7.75, 7.16, 0.03], [3.9, 7.94, 9.86], [9.09, 7.92, 3.54], [6.1, 0.06, 0.63], [5.08, 5.01, 1.23], [2.97, 9.6, 2.08], [6.54, 6.86, 5.36], [7.41, 2.73, 6.01], [0.78, 9.8, 5.08], [4.37, 9.16, 4.88], [2.19, 6.59, 4.29], [7.47, 4.78, 3.01], [3.71, 3.41, 5.76], [9.9, 4.83, 9.18], [9.23, 7.59, 7.29], [6.01, 5.25, 8.36], [10.05, 1.55, 7.8], [10.43, 4.63, 2.32], [7.53, 10.32, 8.52]], "Zn": [[7.45, 10.01, 5.42], [2.0, 5.7, 0.11], [9.59, 9.6, 0.33], [2.13, 8.25, 7.32], [8.81, 0.86, 3.15], [5.64, 2.39, 9.19], [8.8, 2.21, 0.49], [1.95, 10.43, 9.74]]}}, "density": {"method": "The volume that VASP's r²SCAN+rVV10 gave after the learned potential's quench.", "known_error": "It was 4% from the measured density (root mean square) in 45 oxide glasses and dense films.", "g_per_cm3": 5.89}, "thermal_conductivity": {"method": "Calculated by the harmonic theory of Allen and Feldman, in r²SCAN+rVV10 without spin, by our plane-wave PAW DFT code. That relaxed the cell's atoms again at its volume, to 0.003 eV/Å, and found its force constants by perturbation theory, at 500 eV and Γ. They were interpolated to 4×4×4 wavevectors, with the long-ranged forces of the Born charges. A mode's diffusivity sums its couplings to the others by the heat flux, and we gave that sum's delta function a Gaussian's standard deviation of 1.2 meV, which is four spacings of the lower half of the modes. The modes have Bose–Einstein statistics, and the structure is frozen at every temperature. Anharmonicity, the long free paths of sound waves, any electrons' heat and a film's interfaces are left out.", "known_error": "It usually reads low, and it failed its check on films. For about 55 bulk oxide glasses at room temperature, it gave a median 0.8 of the measured value, and 0.65 to 1.1 for eight in ten. About a quarter of those were measured as diffusivities, which we multiplied by our own heat capacities. For 19 oxide and nitride films the median was 0.8 too, but that range was 0.5 to 1.6, and it predicted the changes between one laboratory's films no better than assuming none. In–Zn and In–Ga–Zn oxides read 0.45 to 0.75, and no oxide of Hf or Zr could be checked. Other temperatures are nearly unchecked, and the cold values can be much lower still, as Si₃N₄'s was at 100 K.", "at_300_k_w_per_m_k": 0.855, "along_x_y_and_z_at_300_k_w_per_m_k": [0.792, 0.841, 0.93], "by_temperature_w_per_m_k": {"100 K": 0.433, "150 K": 0.595, "200 K": 0.712, "250 K": 0.795, "300 K": 0.855, "400 K": 0.929, "500 K": 0.97, "600 K": 0.995}}, "dielectric_response": {"method": "Perturbation theory in r²SCAN+rVV10 by our DFT code, on a shifted 2×2×2 mesh, with the ions' part from the harmonic modes at Γ. One soft mode can dominate that part in a cell.", "known_error": "These weren't themselves checked against measurements. In 356 oxide cells both constants were a median 2% above those of a method in VASP, whose static constant erred by about 25% against measured oxides. That one was 1.6 to 1.8 times too high for five of nine films with much La or Zr, and only 0.4 to 0.6 of the four highest measured constants, those of Nb₂O₅, SrTa₂O₆, LaLuO₃ and a bismuth borate.", "electronic_dielectric_constant": 3.95, "static_dielectric_constant": 13.8, "mean_born_charges_e": {"Al": 2.97, "O": -2.04, "Sn": 4.04, "Zn": 2.23}}, "run_times": ["r²SCAN+rVV10 relaxation, perturbation theory with a field and Allen–Feldman sums in our DFT code (96 atoms): 444 s on 16 vCPUs (AMD EPYC)."]}